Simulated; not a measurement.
{"formula": "Sr2CuGaO3S", "space_group": "P4/nmm", "property": "point defect", "of": {"defect": "La on Sr's site", "site": ["Sr", "2c", 0.25, 0.25, 0.1843]}, "method": {"name": "r²SCAN supercell at one k-point, searched from several starting structures in PBEsol, corrected for its size, and set against HSE06's band edges", "program": "VASP 6.6.1, with our DFT code for the band edges and the permittivity, and pydefect 0.10.1 for the correction"}, "notes": ["Charges from +1 to −1 were calculated, in a supercell of 128 atoms whose images lie 10.9 Å apart. There, at one mean-value k-point, away from Γ, VASP relaxed eleven defect structures with PBEsol, and then, with r²SCAN, the best at each charge that the defect held. A relaxation stops, often at its first step in the second functional, once it is predicted to gain under 4 meV more in the first or 8 meV in the second, and that gain is counted. One that runs out of steps may have up to 50 meV left. The size correction (after Kumagai and Oba) uses a static permittivity of 13.2 to 16.0 by axis. Of two sites it is on the one that is lowest at a charge of +1, by 0.08 eV in PBEsol. Its other charges were started only there, and on another site its levels may differ.", "Only the nearest neighbours are listed, so longer bonds may be left out.", "The remaining notes are on the crystal's structure and ground state.", "r²SCAN puts Cu's and Ag's filled d levels too high, so such a compound's gap is typically 0.8 to 1.5 eV too narrow, and can close."], "caution": "Some of these results are doubtful; see the notes after them.", "structure": {"origin_choice": 2, "cell": {"a": 3.858, "c": 15.749}, "sites": [["Sr", "2c", 0.25, 0.25, 0.1843], ["Sr", "2c", 0.25, 0.25, 0.4133], ["Cu", "2a", 0.75, 0.25, 0], ["Ga", "2c", 0.25, 0.25, 0.6884], ["O", "2c", 0.25, 0.25, 0.5693], ["O", "4f", 0.75, 0.25, 0.2884], ["S", "2c", 0.25, 0.25, 0.9099]], "relaxed_in": "r²SCAN", "starting_structure": "a calculated one from the Materials Project"}, "values": {"host_band_gap_eV": 2.06, "stable_charges": [1, 0], "transition_levels": [{"charges": "+1/0", "above_valence_band_eV": 2.04, "below_conduction_band_eV": 0.02, "kind": "shallow donor"}], "formation_energy_with_fermi_level_at_valence_band_top_eV": {"+1": -0.15, "0": 1.9}, "formation_energy_with_fermi_level_in_mid_gap_eV": 0.88, "growth_for_these_energies": {"favours_the_defect": "most", "chemical_potentials_from_elements_at_0_K_eV": {"La": -5.66, "Sr": -3.57}, "in_equilibrium_with": ["the phases into which the crystal would decompose, in its place", "solid SrS from the Materials Project", "solid Sr₂Ga₂O₅ from the Materials Project", "solid SrSO₄ from the Materials Project", "solid Sr₃Ga₄O₉ from the Materials Project", "solid SrLaGaO₄ from the Materials Project"]}}, "ground_state": {"method": "r²SCAN", "program": "our DFT code", "energy_above_hull_meV_per_atom": 15, "magnetic_order": "none"}, "notes_on_the_results": {"notes": ["Aligned by the mean electrostatic potential, HSE06's valence-band top lies 0.69 eV below r²SCAN's, and its conduction-band bottom 0.18 eV above r²SCAN's, whose gap is 1.19 eV with the supercell's settings. Unless it is said below, a deep level stays put while those edges move, so its depth changes by that edge's shift.", "The level (+1/0) is shallow: no deeper state of its electron was found by a search that began in PBEsol, and a hydrogen-like model with a calculated band mass of 0.31 free-electron masses binds it by roughly 0.019 eV.", "At a charge of +1, it has 4 O at 2.44 Å and 4 S at 3.08 Å, where Sr had 4 O at 2.53 Å and 4 S at 3.11 Å.", "These energies put the crystal 15 meV per atom above its competing phases of other formulas, which is within the functional's error, so it is taken as level with them, which narrows the chemical potentials' range or fixes them.", "Where La has a partly filled d or f shell, its levels are less sure, since r²SCAN misplaces such a shell. At a charge of −1 the extra electrons spread widely from each of the search's usual starting structures that settled in PBEsol, whose conduction band lies too low. So four distorted starting structures were relaxed again at a k-point where that band lies 1.00 eV higher. None gave a settled structure with those electrons localised in the gap. A DX centre isn't ruled out.", "O₂ is taken as no richer than at 1000 K and 1 bar, and all else is at 0 K. With the Fermi level less than 0.15 eV above the valence-band top its energy is below zero, so it would form until it had pushed the Fermi level back."], "on_the_method": {"known_error": "Twenty donors' levels were 0.15 eV from measured ones on average, but the seven deeper than 0.1 eV were 0.4 off and the worst 1.4; formation energies were 0.5 eV off for Schottky and Frenkel pairs, nearly all in halides, and a like calculation of neutral oxygen vacancies was 0.8 eV off."}}, "run_times": {"this_property": ["Our DFT code, r²SCAN single point (16 atoms, 36 k-points): 10 s on 4 vCPUs (AMD EPYC).", "Our DFT code, HSE06 single point (16 atoms, 98 k-points): 77 s on 16 vCPUs (AMD EPYC).", "Our DFT code, r²SCAN single point with band energies (16 atoms, 98 k-points, bands at 4 k-points): 14 s on 4 vCPUs (AMD EPYC).", "Our DFT code, r²SCAN DFPT Γ-point phonons, permittivity and Born charges with their ground state (16 atoms, 98 k-points, further k-points of its own for the field's response): 64 s on 16 vCPUs (AMD EPYC).", "pydefect, finite-size charge corrections, 11 runs: 2 to 3 s each on 4 vCPUs (AMD EPYC), summing to 26 s.", "Its runs, timed or not, include those on the perfect crystal, and any on an element, but not those behind its hull of competing phases."]}}